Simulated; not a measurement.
{"material": "Ga on GaAs(001)", "family": "semiconductors under one contact", "design": {"semiconductor": "GaAs", "face": "(001)", "contact": "Ga"}, "name": "Ga on GaAs(001)", "semiconductor": "GaAs", "semiconductor_face": "(001)", "contact": "Ga", "contact_structure": "α-gallium", "contact_space_group": "Cmce", "spin": "none, so any magnetic order is left out", "terminating_element": null, "segregated_element": null, "method": "Periodic cells of alternating semiconductor and contact, each with two interfaces and its own orientation of the contact, which takes the strain. The learned potential PET-MAD chose each cell's endings and arrangement. Our DFT code then relaxed all but the semiconductor's middle in r²SCAN (PAW, 480 eV). A barrier joins r²SCAN's Fermi level to the bulk's HSE06 band edges through the electrostatic potential in that middle, with spin–orbit coupling in the valence edge. It and the interface energy are means of the cell's two interfaces. The interface energy is against the bulk semiconductor and the strained contact, whose strain energy is the learned potential's, at the chemical potentials given, and against the pure element for any added atoms. A relaxation has settled once its forces are under 0.12 eV/Å and the next step promises under 0.03 eV, or once they are under 0.35 eV/Å and two steps have gained under 0.03 eV.", "check_against_measurements": {"summary": "The calculated electron barriers were compared with 84 published values, for cleanly laid metals and a few silicides on 16 semiconductors, and their difference between two semiconductors under one contact was 0.42 eV off (root mean square), or 0.38 eV without two partly finished cases. Diamond, SiC, GaN and ZnO were then set aside, as their barriers had been 0.6 to 1.2 eV off in separate checks of changing the contact, and on the other eleven it was 0.30 eV off, against 0.58 eV for predicting none, with barriers that were 0.16 eV too low on average, and nearly 0.4 eV on ZnS, ZnTe and CdTe. The difference between two contacts on one III–V crystal was worse than predicting none, and so was that between two nitrides or other such compounds on Si or Ge. On Ge, counting a later comparison, six of the seven contacts that were calculated under 0.35 eV measure 0.49 to 0.60. The ordered alloys, InAs, GaSb, AlSb, AlP, BP, BAs, BeTe, CdSe, the polar faces of CdS, compound contacts on any of these but Si and Ge, hole barriers, interface energies and the effect of changing the face are unchecked.", "properties": {"electron barrier": {"bar": "missed, with an error in a change of 0.42 eV, against a bar of 0.40 and 1.50 for predicting no change, once two partly finished cases are counted", "least_change_taken_as_resolved": "0.45 eV"}}, "failed": {"a barrier's change between two contacts on one III–V crystal": "an error in a change of 0.22 eV, against a bar of 0.40 and 0.17 for predicting no change", "a barrier's change between two nitrides or other such compounds on Si or Ge": "an error in a change of 0.36 eV, against a bar of 0.40 and 0.26 for predicting no change"}}, "notes": ["arsenic's chemical potential is against its layers as r²SCAN relaxed them, which lie much further apart than in grey arsenic", "every interface is clean and at 0 K; the search lets the outer 3 to 4 Å of each crystal mix, which for a reactive metal can take up most or all of the contact, as that may be only 11 Å thick", "the search is short and can miss the lowest arrangement, and the barriers have no image lowering or band bending", "VASP supplied the band edges' small steps from the k-mesh to the true extrema, and the spin–orbit shift", "the k-mesh is shifted to leave out the zone's centre, so states at a band's very edge aren't sampled; a negative barrier means that the Fermi level lies in the band, and its size is rough"], "electron_barrier_eV": 0.78, "hole_barrier_eV": 0.44, "hse06_band_gap_eV": 1.23, "interface_energy_J_per_m2": 0.79, "values_are": "means over the cells", "cells_without_a_result": 0, "barrier_standard_error_eV": 0.1, "barrier_standard_error_is": "from the 0.14 eV by which such a contact's cells usually scatter", "chemical_potentials_against_the_elements_eV": {"Ga": 0.0, "As": -0.9}, "cells": [{"contact_face": "(110)", "contact_strains_percent": [1.7, -0.9], "area_angstrom2": 80.4, "formula": "As40Ga105", "electron_barrier_eV": 0.78, "hole_barrier_eV": 0.45, "interface_energy_J_per_m2": 0.78, "rough_electron_barriers_at_the_semiconductors_upper_and_lower_faces_from_the_field_in_its_middle_eV": [0.84, 0.72], "k_mesh": [4, 4, 1], "largest_force_eV_per_angstrom": 0.057, "relaxation_settled": true, "thickest_mixed_layer_angstrom": 0.0, "contact_atoms": 61, "contact_atoms_over_3.6_angstrom_from_the_semiconductors": 45, "structure_from_the_learned_potential": {"lattice_angstrom": [[4.01, 8.019, 0.0], [-8.019, 4.01, 0.0], [-3.334, -2.864, 39.223]], "species": ["Ga", "Ga", "Ga", "Ga", "Ga", "Ga", "Ga", "Ga", "Ga", "Ga", "Ga", "Ga", "Ga", "Ga", "Ga", "Ga", "Ga", "Ga", "Ga", "As", "As", "As", "As", "As", "Ga", "Ga", "Ga", "Ga", "Ga", "As", "As", "As", "As", "As", "Ga", "Ga", "Ga", "Ga", "Ga", "As", "As", "As", "As", "As", "Ga", "Ga", "Ga", "Ga", "Ga", "As", "As", "As", "As", "As", "Ga", "Ga", "Ga", "Ga", "Ga", "As", "As", "As", "As", "As", "Ga", "Ga", "Ga", "Ga", "Ga", "As", "As", "As", "As", "As", "Ga", "Ga", "Ga", "Ga", "Ga", "As", "As", "As", "As", "As", "Ga", "Ga", "Ga", "Ga", "Ga", "As", "As", "As", "As", "As", "Ga", "Ga", "Ga", "Ga", "Ga", "Ga", "Ga", "Ga", "Ga", "Ga", "Ga", "Ga", "Ga", "Ga", "Ga", "Ga", "Ga", "Ga", "Ga", "Ga", "Ga", "Ga", "Ga", "Ga", "Ga", "Ga", "Ga", "Ga", "Ga", "Ga", "Ga", "Ga", "Ga", "Ga", "Ga", "Ga", "Ga", "Ga", "Ga", "Ga", "Ga", "Ga", "Ga", "Ga", "Ga", "Ga", "Ga", "Ga", "Ga", "Ga", "Ga"], "cartesian_positions_angstrom": [[-0.811, 2.03, -13.981], [1.1, 6.038, -13.968], [-0.984, 8.532, -13.393], [-3.81, 4.166, -13.299], [-4.35, 8.564, -13.487], [-6.566, 4.775, -13.353], [1.914, 8.674, -12.255], [-1.852, 6.131, -12.773], [-0.028, 10.252, -11.654], [-4.23, 6.464, -11.825], [-2.815, 10.56, -12.081], [2.616, 6.279, -11.853], [0.216, 4.84, -11.804], [0.025, 2.309, -11.487], [-2.068, 1.974, -9.926], [-1.715, 10.079, -9.838], [-5.97, 6.047, -10.051], [-1.294, 5.982, -9.975], [1.482, 5.937, -9.712], [-1.962, 7.986, -8.619], [-5.996, 4.081, -8.54], [-1.996, 4.032, -8.58], [1.939, 8.006, -8.479], [-6.034, 7.94, -8.467], [-8.027, 3.993, -7.114], [-3.988, 8.006, -7.129], [-3.996, 4.054, -7.108], [-0.025, 3.952, -7.068], [-0.033, 8.043, -7.045], [-4.015, 2.043, -5.675], [-3.996, 6.029, -5.675], [-3.993, 10.008, -5.701], [-0.012, 1.965, -5.662], [-0.01, 5.998, -5.679], [2.005, 6.015, -4.253], [-2.005, 2.005, -4.253], [-2.005, 6.015, -4.253], [-2.005, 10.024, -4.253], [-6.015, 6.015, -4.253], [2.005, 8.019, -2.835], [-2.005, 4.01, -2.835], [-2.005, 8.019, -2.835], [-6.015, 4.01, -2.835], [2.005, 4.01, -2.835], [-4.01, 8.019, -1.418], [4.01, 8.019, -1.418], [0.0, 4.01, -1.418], [0.0, 8.019, -1.418], [-4.01, 4.01, -1.418], [-4.01, 10.024, 0.0], [0.0, 2.005, 0.0], [0.0, 6.015, 0.0], [-4.01, 2.005, 0.0], [-4.01, 6.015, 0.0], [-2.005, 6.015, 1.418], [-2.005, 10.024, 1.418], [-6.015, 6.015, 1.418], [2.005, 6.015, 1.418], [-2.005, 2.005, 1.418], [-2.005, 8.019, 2.835], [-6.015, 4.01, 2.835], [2.005, 4.01, 2.835], [2.005, 8.019, 2.835], [-2.005, 4.01, 2.835], [0.0, 4.01, 4.253], [0.0, 8.019, 4.253], [-4.01, 4.01, 4.253], [-4.01, 8.019, 4.253], [0.0, 0.0, 4.253], [-0.007, 6.016, 5.669], [-4.019, 2.005, 5.673], [-4.003, 6.015, 5.671], [-4.005, 10.024, 5.673], [-0.005, 2.002, 5.67], [2.002, 6.023, 7.08], [-2.014, 2.02, 7.09], [-2.004, 6.025, 7.106], [-6.012, 6.0, 7.084], [-2.009, 10.013, 7.112], [-6.012, 8.016, 8.477], [1.974, 8.031, 8.498], [-2.008, 4.021, 8.519], [-6.006, 4.002, 8.52], [-2.002, 8.014, 8.555], [0.023, 4.035, 9.903], [3.981, 8.049, 9.889], [-4.002, 4.003, 9.958], [0.011, 8.029, 9.991], [-4.044, 8.001, 9.935], [-0.011, 2.035, 11.31], [-4.032, 10.049, 11.298], [0.04, 5.995, 11.393], [-3.981, 2.022, 11.439], [-4.073, 5.995, 11.39], [-2.062, 10.046, 12.734], [-6.109, 5.902, 12.821], [2.074, 5.94, 12.86], [-2.022, 5.944, 12.745], [-1.928, 2.054, 12.85], [-1.906, 8.054, 14.142], [2.1, 3.889, 14.293], [2.716, 8.119, 14.296], [-6.61, 3.935, 14.354], [-2.144, 4.035, 14.358], [0.388, 7.088, 14.845], [-4.473, 3.426, 15.733], [-3.586, 7.327, 15.852], [0.014, 4.772, 15.822], [-4.017, 11.365, 16.517], [1.589, 8.65, 16.723], [-2.478, 5.073, 16.686], [-1.13, 9.012, 16.425], [-6.05, 7.324, 16.784], [-4.256, 9.151, 17.74], [-0.3, 6.826, 17.67], [-6.141, 4.948, 17.465], [-2.322, 2.912, 17.921], [-2.87, 6.971, 18.522], [1.123, 4.883, 18.605], [-4.906, 2.897, 18.444], [-0.607, 0.9, 18.632], [-4.5, 5.409, 19.692], [-0.469, 3.368, 19.771], [-2.438, 9.422, 19.735], [1.563, 7.405, 19.56], [-3.097, 3.248, 20.454], [-6.915, 5.334, 20.586], [-0.996, 7.272, 20.419], [-4.985, 9.356, 20.439], [-5.179, 7.185, 21.736], [-1.334, 5.09, 21.639], [-3.248, 11.13, 21.721], [0.687, 9.043, 21.566], [-3.927, 4.979, 22.341], [0.22, 3.006, 22.434], [-1.857, 8.988, 22.373], [2.216, 7.036, 22.362], [-5.495, 3.529, 23.734], [-1.448, 1.445, 23.467], [-3.455, 7.624, 23.848], [0.668, 5.439, 23.474], [-0.07, 9.468, 24.33], [-4.042, 11.428, 24.448], [-2.019, 5.486, 24.227], [-6.006, 7.382, 24.448]]}, "structure_relaxed_in_r2scan": {"lattice_angstrom": [[4.01, 8.019, 0.0], [-8.019, 4.01, 0.0], [-3.21, -2.842, 39.25]], "species": ["Ga", "Ga", "Ga", "Ga", "Ga", "Ga", "Ga", "Ga", "Ga", "Ga", "Ga", "Ga", "Ga", "Ga", "Ga", "Ga", "Ga", "Ga", "Ga", "As", "As", "As", "As", "As", "Ga", "Ga", "Ga", "Ga", "Ga", "As", "As", "As", "As", "As", "Ga", "Ga", "Ga", "Ga", "Ga", "As", "As", "As", "As", "As", "Ga", "Ga", "Ga", "Ga", "Ga", "As", "As", "As", "As", "As", "Ga", "Ga", "Ga", "Ga", "Ga", "As", "As", "As", "As", "As", "Ga", "Ga", "Ga", "Ga", "Ga", "As", "As", "As", "As", "As", "Ga", "Ga", "Ga", "Ga", "Ga", "As", "As", "As", "As", "As", "Ga", "Ga", "Ga", "Ga", "Ga", "As", "As", "As", "As", "As", "Ga", "Ga", "Ga", "Ga", "Ga", "Ga", "Ga", "Ga", "Ga", "Ga", "Ga", "Ga", "Ga", "Ga", "Ga", "Ga", "Ga", "Ga", "Ga", "Ga", "Ga", "Ga", "Ga", "Ga", "Ga", "Ga", "Ga", "Ga", "Ga", "Ga", "Ga", "Ga", "Ga", "Ga", "Ga", "Ga", "Ga", "Ga", "Ga", "Ga", "Ga", "Ga", "Ga", "Ga", "Ga", "Ga", "Ga", "Ga", "Ga", "Ga", "Ga"], "cartesian_positions_angstrom": [[-0.892, 2.051, -13.984], [1.063, 6.057, -13.952], [-0.936, 8.538, -13.406], [-3.77, 4.206, -13.286], [-4.373, 8.531, -13.501], [-6.634, 4.766, -13.446], [1.892, 8.669, -12.256], [-1.801, 6.16, -12.77], [-0.014, 10.271, -11.657], [-4.146, 6.459, -11.746], [-2.814, 10.56, -12.096], [2.637, 6.285, -11.864], [0.245, 4.816, -11.776], [0.024, 2.295, -11.49], [-2.039, 1.972, -9.917], [-1.696, 10.088, -9.82], [-5.968, 6.042, -10.047], [-1.328, 5.991, -10.0], [1.472, 5.941, -9.707], [-1.952, 7.988, -8.604], [-6.006, 4.082, -8.519], [-2.002, 4.039, -8.572], [1.945, 8.008, -8.46], [-6.026, 7.945, -8.454], [-8.026, 3.991, -7.103], [-3.981, 8.008, -7.128], [-3.996, 4.051, -7.106], [-0.028, 3.957, -7.073], [-0.032, 8.041, -7.036], [-4.013, 2.044, -5.666], [-3.996, 6.031, -5.671], [-3.993, 10.008, -5.692], [-0.014, 1.97, -5.658], [-0.01, 5.996, -5.672], [2.005, 6.015, -4.253], [-2.005, 2.005, -4.253], [-2.005, 6.015, -4.253], [-2.005, 10.024, -4.253], [-6.015, 6.015, -4.253], [2.005, 8.019, -2.835], [-2.005, 4.01, -2.835], [-2.005, 8.019, -2.835], [-6.015, 4.01, -2.835], [2.005, 4.01, -2.835], [-4.01, 8.019, -1.418], [4.01, 8.019, -1.418], [0.0, 4.01, -1.418], [0.0, 8.019, -1.418], [-4.01, 4.01, -1.418], [-4.01, 10.024, 0.0], [0.0, 2.005, 0.0], [0.0, 6.015, 0.0], [-4.01, 2.005, 0.0], [-4.01, 6.015, 0.0], [-2.005, 6.015, 1.418], [-2.005, 10.024, 1.418], [-6.015, 6.015, 1.418], [2.005, 6.015, 1.418], [-2.005, 2.005, 1.418], [-2.005, 8.019, 2.835], [-6.015, 4.01, 2.835], [2.005, 4.01, 2.835], [2.005, 8.019, 2.835], [-2.005, 4.01, 2.835], [0.0, 4.01, 4.253], [0.0, 8.019, 4.253], [-4.01, 4.01, 4.253], [-4.01, 8.019, 4.253], [0.0, 0.0, 4.253], [-0.014, 6.017, 5.666], [-4.028, 2.006, 5.669], [-4.01, 6.016, 5.667], [-4.013, 10.025, 5.668], [-0.01, 2.002, 5.667], [1.993, 6.027, 7.072], [-2.021, 2.019, 7.08], [-2.012, 6.025, 7.099], [-6.018, 6.001, 7.075], [-2.018, 10.012, 7.104], [-6.023, 8.02, 8.46], [1.964, 8.035, 8.487], [-2.012, 4.021, 8.503], [-6.023, 4.001, 8.504], [-2.009, 8.015, 8.548], [0.015, 4.036, 9.888], [3.968, 8.047, 9.88], [-4.016, 3.99, 9.929], [0.004, 8.032, 9.985], [-4.057, 7.996, 9.918], [-0.024, 2.04, 11.295], [-4.058, 10.048, 11.284], [0.034, 5.993, 11.376], [-3.992, 2.028, 11.432], [-4.091, 5.981, 11.35], [-2.087, 10.053, 12.724], [-6.114, 5.89, 12.804], [2.047, 5.954, 12.866], [-2.045, 5.974, 12.697], [-1.939, 2.059, 12.852], [-1.969, 8.035, 14.1], [2.165, 3.881, 14.278], [2.684, 8.119, 14.307], [-6.628, 3.93, 14.35], [-2.125, 4.077, 14.343], [0.341, 7.098, 14.856], [-4.501, 3.49, 15.745], [-3.614, 7.314, 15.832], [0.022, 4.794, 15.834], [-4.03, 11.304, 16.503], [1.598, 8.577, 16.787], [-2.49, 5.026, 16.697], [-1.14, 9.014, 16.335], [-6.068, 7.29, 16.751], [-4.226, 9.111, 17.734], [-0.281, 6.825, 17.693], [-6.154, 4.941, 17.468], [-2.295, 2.879, 17.957], [-2.841, 6.936, 18.479], [1.142, 4.839, 18.591], [-4.877, 2.904, 18.462], [-0.581, 0.868, 18.651], [-4.489, 5.433, 19.696], [-0.487, 3.375, 19.787], [-2.442, 9.436, 19.733], [1.527, 7.403, 19.577], [-3.116, 3.261, 20.482], [-6.921, 5.341, 20.6], [-1.033, 7.3, 20.43], [-5.008, 9.352, 20.395], [-5.104, 7.188, 21.71], [-1.271, 5.115, 21.644], [-3.211, 11.101, 21.661], [0.728, 9.058, 21.593], [-3.862, 4.976, 22.357], [0.26, 3.023, 22.462], [-1.82, 8.988, 22.398], [2.268, 7.034, 22.339], [-5.508, 3.574, 23.708], [-1.438, 1.45, 23.505], [-3.448, 7.652, 23.862], [0.698, 5.484, 23.495], [-0.07, 9.52, 24.404], [-4.022, 11.41, 24.457], [-1.962, 5.493, 24.229], [-5.967, 7.41, 24.452]]}}, {"contact_face": "(010)", "contact_strains_percent": [0.3, -0.9], "area_angstrom2": 80.4, "formula": "As41Ga105", "electron_barrier_eV": 0.79, "hole_barrier_eV": 0.44, "interface_energy_J_per_m2": 0.79, "k_mesh": [4, 4, 1], "largest_force_eV_per_angstrom": 0.067, "relaxation_settled": true, "thickest_mixed_layer_angstrom": 0.0, "contact_atoms": 59, "contact_atoms_over_3.6_angstrom_from_the_semiconductors": 39, "structure_from_the_learned_potential": {"lattice_angstrom": [[4.01, 8.019, 0.0], [-8.019, 4.01, 0.0], [-2.922, 0.89, 38.956]], "species": ["Ga", "Ga", "Ga", "Ga", "Ga", "Ga", "Ga", "Ga", "Ga", "Ga", "Ga", "As", "Ga", "Ga", "Ga", "Ga", "Ga", "Ga", "Ga", "As", "As", "As", "As", "As", "Ga", "Ga", "Ga", "Ga", "Ga", "As", "As", "As", "As", "As", "Ga", "Ga", "Ga", "Ga", "Ga", "As", "As", "As", "As", "As", "Ga", "Ga", "Ga", "Ga", "Ga", "As", "As", "As", "As", "As", "Ga", "Ga", "Ga", "Ga", "Ga", "As", "As", "As", "As", "As", "Ga", "Ga", "Ga", "Ga", "Ga", "As", "As", "As", "As", "As", "Ga", "Ga", "Ga", "Ga", "Ga", "As", "As", "As", "As", "As", "Ga", "Ga", "Ga", "Ga", "Ga", "As", "As", "As", "As", "As", "Ga", "Ga", "Ga", "Ga", "Ga", "Ga", "Ga", "Ga", "Ga", "Ga", "Ga", "Ga", "Ga", "Ga", "Ga", "Ga", "Ga", "Ga", "Ga", "Ga", "Ga", "Ga", "Ga", "Ga", "Ga", "Ga", "Ga", "Ga", "Ga", "Ga", "Ga", "Ga", "Ga", "Ga", "Ga", "Ga", "Ga", "Ga", "Ga", "Ga", "Ga", "Ga", "Ga", "Ga", "Ga", "Ga", "Ga", "Ga", "Ga", "Ga", "Ga", "Ga"], "cartesian_positions_angstrom": [[-5.14, 8.548, -13.306], [-4.021, 3.861, -13.174], [-0.007, 0.109, -13.089], [-2.018, 2.003, -12.923], [-2.68, 7.469, -13.158], [-0.043, 7.964, -12.929], [0.14, 4.051, -12.874], [-1.989, 10.026, -12.901], [-6.068, 5.977, -12.965], [-4.188, 10.145, -11.551], [-3.918, 5.903, -11.569], [0.006, 6.019, -11.389], [-3.995, 1.949, -11.272], [-0.022, 1.966, -11.282], [-2.173, 10.012, -9.977], [-5.91, 6.011, -9.976], [1.991, 6.014, -9.927], [-2.026, 5.979, -9.976], [-2.025, 2.029, -9.806], [-2.02, 8.0, -8.565], [-6.008, 4.002, -8.559], [-5.996, 8.007, -8.539], [2.002, 8.0, -8.483], [-1.989, 4.041, -8.468], [-4.003, 8.015, -7.103], [-0.024, 8.019, -7.096], [-7.999, 4.007, -7.092], [-4.023, 4.007, -7.088], [0.028, 4.007, -7.078], [-4.016, 2.001, -5.677], [-4.016, 6.017, -5.677], [-4.001, 10.017, -5.68], [0.007, 1.997, -5.674], [0.002, 6.017, -5.673], [2.005, 6.015, -4.253], [-2.005, 2.005, -4.253], [-2.005, 6.015, -4.253], [-2.005, 10.024, -4.253], [-6.015, 6.015, -4.253], [2.005, 8.019, -2.835], [-2.005, 4.01, -2.835], [-2.005, 8.019, -2.835], [-6.015, 4.01, -2.835], [2.005, 4.01, -2.835], [-4.01, 8.019, -1.418], [4.01, 8.019, -1.418], [0.0, 4.01, -1.418], [0.0, 8.019, -1.418], [-4.01, 4.01, -1.418], [-4.01, 10.024, 0.0], [0.0, 2.005, 0.0], [0.0, 6.015, 0.0], [-4.01, 2.005, 0.0], [-4.01, 6.015, 0.0], [-2.005, 6.015, 1.418], [-2.005, 10.024, 1.418], [-6.015, 6.015, 1.418], [2.005, 6.015, 1.418], [-2.005, 2.005, 1.418], [-2.005, 8.019, 2.835], [-6.015, 4.01, 2.835], [2.005, 4.01, 2.835], [2.005, 8.019, 2.835], [-2.005, 4.01, 2.835], [0.0, 4.01, 4.253], [0.0, 8.019, 4.253], [-4.01, 4.01, 4.253], [-4.01, 8.019, 4.253], [0.0, 0.0, 4.253], [-0.002, 6.014, 5.673], [-4.009, 2.004, 5.676], [-4.014, 6.013, 5.673], [-4.008, 10.024, 5.672], [-0.002, 2.005, 5.676], [2.006, 6.018, 7.088], [-2.01, 6.017, 7.089], [-2.004, 10.03, 7.095], [-6.018, 6.014, 7.096], [-2.006, 2.007, 7.098], [-6.014, 8.024, 8.511], [-2.012, 8.02, 8.511], [-2.013, 4.017, 8.518], [2.009, 8.016, 8.518], [-6.017, 4.011, 8.525], [-0.001, 4.024, 9.917], [-0.004, 8.013, 9.915], [-4.013, 8.023, 9.931], [-4.014, 4.022, 9.944], [-4.01, 12.026, 9.944], [-0.004, 10.009, 11.335], [-0.001, 2.026, 11.339], [-0.002, 6.018, 11.367], [-4.018, 6.034, 11.383], [-4.008, 10.01, 11.382], [-2.009, 2.007, 12.733], [-6.042, 6.026, 12.781], [-1.982, 10.014, 12.776], [-2.003, 6.03, 12.785], [1.996, 6.006, 12.786], [-6.03, 4.006, 14.229], [-2.071, 3.985, 14.271], [2.034, 8.05, 14.274], [1.907, 4.034, 14.322], [-1.934, 8.002, 14.322], [-7.944, 4.019, 15.942], [-4.102, 3.996, 15.94], [-2.005, 2.007, 15.943], [-2.198, 5.981, 15.964], [2.202, 6.053, 15.964], [-4.02, 8.018, 15.945], [-0.102, 3.954, 16.005], [0.077, 8.069, 16.012], [-6.08, 6.02, 15.994], [-1.941, 10.01, 16.015], [-0.788, 2.689, 18.271], [-4.76, 4.603, 18.311], [1.144, 6.71, 18.237], [-2.856, 8.75, 18.27], [0.762, 9.362, 18.266], [-3.237, 11.447, 18.306], [-1.146, 5.36, 18.242], [-5.126, 7.304, 18.255], [2.736, 8.368, 19.742], [-1.157, 10.387, 19.755], [0.94, 4.392, 19.667], [-3.216, 6.334, 19.739], [-6.843, 5.681, 19.742], [-2.724, 3.688, 19.785], [-4.771, 9.743, 19.75], [-0.906, 7.653, 19.763], [2.217, 8.722, 22.152], [-1.833, 10.619, 22.181], [0.122, 4.679, 22.031], [-3.753, 6.666, 22.158], [-0.138, 7.417, 22.18], [-4.208, 9.352, 22.153], [-2.254, 3.409, 22.238], [-6.087, 5.285, 22.144], [1.757, 6.248, 23.65], [-2.214, 8.356, 23.683], [-0.163, 2.327, 23.572], [-4.234, 4.44, 23.874], [-3.874, 11.7, 23.583], [0.189, 9.711, 23.625], [-5.875, 7.631, 23.415], [-1.791, 5.697, 23.665]]}, "structure_relaxed_in_r2scan": {"lattice_angstrom": [[4.01, 8.019, 0.0], [-8.019, 4.01, 0.0], [-2.719, 0.782, 39.063]], "species": ["Ga", "Ga", "Ga", "Ga", "Ga", "Ga", "Ga", "Ga", "Ga", "Ga", "Ga", "As", "Ga", "Ga", "Ga", "Ga", "Ga", "Ga", "Ga", "As", "As", "As", "As", "As", "Ga", "Ga", "Ga", "Ga", "Ga", "As", "As", "As", "As", "As", "Ga", "Ga", "Ga", "Ga", "Ga", "As", "As", "As", "As", "As", "Ga", "Ga", "Ga", "Ga", "Ga", "As", "As", "As", "As", "As", "Ga", "Ga", "Ga", "Ga", "Ga", "As", "As", "As", "As", "As", "Ga", "Ga", "Ga", "Ga", "Ga", "As", "As", "As", "As", "As", "Ga", "Ga", "Ga", "Ga", "Ga", "As", "As", "As", "As", "As", "Ga", "Ga", "Ga", "Ga", "Ga", "As", "As", "As", "As", "As", "Ga", "Ga", "Ga", "Ga", "Ga", "Ga", "Ga", "Ga", "Ga", "Ga", "Ga", "Ga", "Ga", "Ga", "Ga", "Ga", "Ga", "Ga", "Ga", "Ga", "Ga", "Ga", "Ga", "Ga", "Ga", "Ga", "Ga", "Ga", "Ga", "Ga", "Ga", "Ga", "Ga", "Ga", "Ga", "Ga", "Ga", "Ga", "Ga", "Ga", "Ga", "Ga", "Ga", "Ga", "Ga", "Ga", "Ga", "Ga", "Ga", "Ga", "Ga", "Ga"], "cartesian_positions_angstrom": [[-5.15, 8.742, -13.42], [-3.789, 3.886, -13.263], [0.071, 0.073, -13.217], [-2.054, 1.686, -12.84], [-2.718, 7.339, -13.211], [-0.09, 7.934, -12.888], [0.201, 4.08, -12.87], [-2.023, 9.929, -12.911], [-6.015, 6.025, -13.036], [-4.175, 10.184, -11.532], [-3.943, 5.845, -11.554], [0.006, 6.01, -11.341], [-4.014, 2.133, -11.299], [0.014, 1.942, -11.346], [-2.154, 10.029, -9.965], [-5.915, 5.989, -9.958], [2.018, 6.031, -9.895], [-2.048, 5.984, -9.957], [-2.015, 2.023, -9.84], [-2.022, 8.011, -8.553], [-6.019, 4.0, -8.515], [-5.997, 8.004, -8.524], [2.001, 8.019, -8.469], [-1.992, 4.032, -8.466], [-4.005, 8.017, -7.095], [-0.029, 8.026, -7.094], [-8.01, 4.012, -7.074], [-4.017, 4.004, -7.079], [0.029, 4.008, -7.081], [-4.016, 2.002, -5.666], [-4.012, 6.016, -5.67], [-4.005, 10.019, -5.669], [0.002, 2.006, -5.663], [0.002, 6.019, -5.672], [2.005, 6.015, -4.253], [-2.005, 2.005, -4.253], [-2.005, 6.015, -4.253], [-2.005, 10.024, -4.253], [-6.015, 6.015, -4.253], [2.005, 8.019, -2.835], [-2.005, 4.01, -2.835], [-2.005, 8.019, -2.835], [-6.015, 4.01, -2.835], [2.005, 4.01, -2.835], [-4.01, 8.019, -1.418], [4.01, 8.019, -1.418], [0.0, 4.01, -1.418], [0.0, 8.019, -1.418], [-4.01, 4.01, -1.418], [-4.01, 10.024, 0.0], [0.0, 2.005, 0.0], [0.0, 6.015, 0.0], [-4.01, 2.005, 0.0], [-4.01, 6.015, 0.0], [-2.005, 6.015, 1.418], [-2.005, 10.024, 1.418], [-6.015, 6.015, 1.418], [2.005, 6.015, 1.418], [-2.005, 2.005, 1.418], [-2.005, 8.019, 2.835], [-6.015, 4.01, 2.835], [2.005, 4.01, 2.835], [2.005, 8.019, 2.835], [-2.005, 4.01, 2.835], [0.0, 4.01, 4.253], [0.0, 8.019, 4.253], [-4.01, 4.01, 4.253], [-4.01, 8.019, 4.253], [0.0, 0.0, 4.253], [-0.002, 6.012, 5.663], [-4.013, 2.004, 5.667], [-4.016, 6.013, 5.662], [-4.01, 10.023, 5.663], [-0.007, 2.004, 5.666], [2.005, 6.006, 7.073], [-2.01, 6.011, 7.07], [-2.009, 10.024, 7.081], [-6.022, 6.008, 7.076], [-2.011, 2.002, 7.083], [-6.022, 8.011, 8.486], [-2.014, 8.011, 8.482], [-2.018, 4.012, 8.491], [2.003, 8.007, 8.486], [-6.02, 4.009, 8.496], [-0.01, 4.006, 9.895], [-0.007, 8.004, 9.887], [-4.017, 8.0, 9.895], [-4.018, 4.012, 9.917], [-4.017, 12.022, 9.908], [0.001, 10.0, 11.3], [-0.02, 2.008, 11.316], [-0.013, 6.008, 11.316], [-4.024, 6.017, 11.35], [-4.003, 9.998, 11.306], [-2.023, 1.992, 12.743], [-6.053, 5.99, 12.75], [-1.99, 10.016, 12.718], [-2.004, 6.014, 12.761], [2.005, 5.986, 12.705], [-6.049, 3.958, 14.225], [-2.061, 3.997, 14.288], [2.03, 7.974, 14.242], [1.968, 4.044, 14.246], [-1.943, 8.009, 14.276], [-7.965, 3.977, 15.963], [-4.093, 3.965, 15.974], [-1.912, 1.967, 15.901], [-2.131, 6.002, 15.987], [2.128, 6.006, 16.043], [-4.026, 8.01, 15.951], [-0.034, 3.942, 15.992], [0.079, 8.074, 15.975], [-6.022, 6.024, 15.88], [-1.973, 9.976, 16.028], [-0.807, 2.765, 18.255], [-4.741, 4.665, 18.321], [1.124, 6.774, 18.306], [-2.829, 8.774, 18.275], [0.774, 9.412, 18.21], [-3.215, 11.433, 18.334], [-1.174, 5.408, 18.301], [-5.144, 7.372, 18.242], [2.753, 8.428, 19.76], [-1.131, 10.45, 19.832], [0.924, 4.395, 19.692], [-3.213, 6.395, 19.784], [-6.86, 5.7, 19.758], [-2.739, 3.698, 19.831], [-4.782, 9.746, 19.793], [-0.904, 7.748, 19.804], [2.227, 8.706, 22.209], [-1.779, 10.726, 22.281], [0.136, 4.745, 22.072], [-3.746, 6.715, 22.195], [-0.149, 7.374, 22.188], [-4.175, 9.412, 22.217], [-2.283, 3.379, 22.288], [-6.091, 5.341, 22.147], [1.799, 6.304, 23.705], [-2.183, 8.303, 23.758], [-0.165, 2.351, 23.591], [-4.374, 4.503, 24.199], [-3.863, 11.719, 23.774], [0.195, 9.662, 23.729], [-5.862, 7.641, 23.425], [-1.895, 5.609, 23.73]]}}], "notes_on_the_results": {"notes": ["the calculated gap is 0.2 to 0.4 eV narrower than the measured one"]}, "run_times": ["structure search with the learned potential PET-MAD, 2 runs (145 to 146 atoms): 579 to 583 s each on 16 vCPUs (Intel Xeon).", "r²SCAN relaxation in our DFT code, 2 runs (145 to 146 atoms): 159 to 257 s each on 16 vCPUs (AMD EPYC, Intel Xeon).", "r²SCAN single point in our DFT code (145 atoms): 426 s on 60 vCPUs (AMD EPYC).", "r²SCAN single point in our DFT code (146 atoms): 206 s on 60 vCPUs (AMD EPYC)."]}